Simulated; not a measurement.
{"formula": "Hf2Ti4TaNb2", "space_group": "P-1", "property": "relaxed structure and formation energy", "method": {"name": "r²SCAN", "program": "dft", "known_error": "On alloys and other crystals with few anions or none in our tests, it missed measured formation enthalpies by 0.05 eV per atom and volumes by 1.5% on average. Its competing phases and elements may have used any of our builds. Put on one zero, their energies agreed within 0.13 meV per atom in nine of ten, but about one magnetic run in fifty ended in another state."}, "notes": ["A learned potential took the relaxation's first steps, and DFT finished it. No distortion of lower symmetry was looked for, except any that an order of spins or orbitals brings, so the crystal may be unstable against one.", "The values with spin–orbit coupling rest on a further run, with no atom moved. All the others leave it out.", "The hull is built from a list of measured and predicted phases of these elements, in the same method. Most of those were relaxed by a learned potential and then loosely by DFT, which in a few left the potential's cell as it was.", "In our tests the cohesive energies of 22 transition metals missed by 0.4 eV per atom on average, and a compound carries its elements' errors in proportion.", "The states at the Fermi level are averaged over about 0.1 eV.", "A label such as Ti1 counts that element's sites, in the structure's order.", "Our list of phases has no other structure of this formula, so none was compared."], "values": {"formation_energy_eV_per_atom": 0.073, "energy_above_hull_meV_per_atom": 86, "cohesive_energy_eV_per_atom": 5.74, "band_gap_eV": 0.0, "states_at_fermi_level_per_eV_per_atom": 1.02, "unenhanced_sommerfeld_coefficient_mJ_per_K2_per_mol_of_atoms": 2.41, "density_g_per_cm3": 8.99, "volume_Å3_per_atom": 18.77, "magnetic_order": "none", "formation_energy_with_spin_orbit_eV_per_atom": 0.069, "band_gap_with_spin_orbit_eV": 0.0, "states_at_fermi_level_with_spin_orbit_per_eV_per_atom": 1.02, "dimensions_of_bonding": 3, "is_polar": false, "nearest_neighbours_Å": {"Ti–Nb": 2.7, "Ti–Ti": 2.75, "Ti–Ta": 2.8, "Hf–Ti": 2.86}, "neighbours": {"Hf": "6 Ti at 2.86 to 3.62 Å, 3 Hf (1 at 2.99, 1 at 3.01 and 1 at 3.44 Å), 3 Ta (1 at 3.04, 1 at 3.05 and 1 at 3.14 Å) and 2 Nb at 3.11 and 3.58 Å", "Ti1": "3 Nb (1 at 2.70, 1 at 2.78 and 1 at 2.91 Å), 4 Ti (1 at 2.75, 2 at 2.82 and 1 at 3.08 Å), 1 Ta at 2.83 Å and 3 Hf (1 at 2.86, 1 at 3.08 and 1 at 3.62 Å)", "Ti2": "4 Ti (1 at 2.75, 2 at 2.82 and 1 at 3.01 Å), 3 Nb (1 at 2.79, 1 at 2.83 and 1 at 2.86 Å), 1 Ta at 2.80 Å and 3 Hf (1 at 2.97, 1 at 3.04 and 1 at 3.42 Å)", "Ta": "4 Ti (2 at 2.80 and 2 at 2.83 Å), 6 Hf (2 at 3.04, 2 at 3.05 and 2 at 3.14 Å) and 2 Nb at 3.07 Å", "Nb": "6 Ti at 2.70 to 2.91 Å, 2 Nb at 2.88 and 3.38 Å, 1 Ta at 3.07 Å and 2 Hf at 3.11 and 3.58 Å"}, "lowest_mixture_of_other_formulas": [{"formula": "HfTi2", "space_group": "P6/mmm", "share_of_atoms": 0.667, "formation_energy_eV_per_atom": -0.017, "structure_is_from": "OQMD"}, {"formula": "Ta2Nb3", "space_group": "C2/m", "share_of_atoms": 0.229, "formation_energy_eV_per_atom": -0.005, "structure_is_by_analogy": true}, {"formula": "Ta3Nb13", "space_group": "Amm2", "share_of_atoms": 0.105, "formation_energy_eV_per_atom": -0.003, "structure_is_from": "Alexandria"}], "energy_above_that_mixture_meV_per_atom": 86}, "structure": {"cell": {"a": 5.141, "b": 5.292, "c": 7.276, "alpha": 81.16, "beta": 74.45, "gamma": 62.45}, "sites": [["Hf", "2i", 0.2994, 0.3543, 0.0559], ["Ti", "2i", 0.2545, 0.9078, 0.3185], ["Ti", "2i", 0.3419, 0.6777, 0.6746], ["Ta", "1a", 0, 0, 0], ["Nb", "2i", 0.1798, 0.2673, 0.6122]], "relaxed_in": "r²SCAN", "before_relaxation": {"source": "a calculated one from the Alexandria database", "space_group": "P-1", "cell": {"a": 5.147, "b": 5.299, "c": 7.283, "alpha": 81.29, "beta": 74.41, "gamma": 62.57}, "sites": [["Hf", "2i", 0.2972, 0.3567, 0.0557], ["Ti", "2i", 0.2564, 0.9081, 0.3171], ["Ti", "2i", 0.3434, 0.6776, 0.6745], ["Ta", "1a", 0, 0, 0], ["Nb", "2i", 0.1784, 0.2687, 0.6114]]}}, "notes_on_the_results": {"notes": ["The formation energy is relative to hcp Hf, ω-Ti (lower in r²SCAN than its usual form), bcc Ta and bcc Nb.", "No lower state came from starting with parallel or opposed spins."]}, "run_times": {"relaxation_and_ground_state": ["The learned potential PET-MAD, first guess at the structure, which DFT may not use (9 atoms): 10 s on 4 vCPUs (AMD EPYC).", "r²SCAN single point (9 atoms, 75 k-points, spin-polarised): 31 s on 4 vCPUs (AMD EPYC).", "r²SCAN single point, 19 runs: from 7 s (9 atoms, 224 k-points, light settings) to 38 s (18 atoms, 112 k-points, spin-polarised, light settings) on 16 vCPUs, summing to 5.8 min.", "r²SCAN relaxation (9 atoms, 280 k-points, 8 steps): 23 s on 16 vCPUs (AMD EPYC).", "r²SCAN single point with band energies (9 atoms, 320 k-points, bands at 658 k-points): 20 s on 16 vCPUs (AMD EPYC).", "r²SCAN single point with density of states (9 atoms, 120 k-points, 960-point k-mesh for the density of states): 15 s on 16 vCPUs (AMD EPYC).", "r²SCAN+SOC single point with density of states (9 atoms, 120 k-points, 960-point k-mesh for the density of states): 90 s on 16 vCPUs (Intel Xeon).", "Together these used 2.3 vCPU-hours."]}}